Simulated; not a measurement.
{"title": "First ligand exchange, on AlN(10-10), with one NH₂ on each top Al and one H on each top N: HfCl₄ binds at N–H and loses Cl as HCl", "sort": "first ligand exchange", "process": "Steps of this sort occur in a precursor's half-cycle of atomic layer deposition. These molecules and this surface are one of many combinations that were calculated for comparison, and need not be a working process.", "equation": "N–H* + HfCl₄ → N–HfCl₃* + HCl", "notation": "A star marks what is bound to the surface.", "surface": "AlN(10-10), with one NH₂ on each top Al and one H on each top N", "molecules": ["HfCl₄, hafnium tetrachloride", "HCl, hydrogen chloride"], "series": [{"series": "on several surfaces: HfCl₄ binds at X–H and loses Cl as HCl", "what_changes": "the surface", "here": "AlN(10-10), with one NH₂ on each top Al and one H on each top N"}, {"series": "on AlN(10-10), with one NH₂ on each top Al and one H on each top N: MCl₄ binds at N–H and loses Cl as HCl", "what_changes": "the central atom M", "here": "Hf"}, {"series": "on AlN(10-10), with one NH₂ on each top Al and one H on each top N: HfL₄ binds at N–H and loses L as HL", "what_changes": "the ligand L", "here": "Cl"}], "method": {"slab": "The slab was cut from the bulk crystal, with 4 bilayers and the same ending on its back. That and the lowest 2 bilayers are held. The best arrangements from annealing with the learned potential PET-MAD-S were at most 0.01 eV lower in DFT. The cell has r²SCAN+rVV10's own lattice constants. For this record DFT relaxed all but the 72 held atoms of the slab's 144 (Al₄₈N₆₀H₃₆), in a periodic cell of 10.56 by 9.95 Å at 118° (0.93 nm²) that is 30 Å high.", "dft": "Plane-wave PAW DFT in our DFT code, with a cutoff of 510 eV (around which the plane waves fade out), the Γ point alone, Gaussian smearing of 0.01 eV and a dipole correction. Each gas is one molecule in a box, at the same cutoff. Structures were converged on r²SCAN+rVV10's own forces, to 0.03 eV/Å unless a doubt says otherwise, by our optimiser, in which a learned potential only chooses the next point. Each energy is then a single point with a search for lower electronic states, magnetic ones included. The values in HSE06-D3(BJ), rev-vdW-DF2, RPBE and ωB97M-V are such single points on r²SCAN+rVV10's structures, and not those methods' own minima or saddles. RPBE has no dispersion term, so can put a state that dispersion binds, as it does a large adsorbed molecule, far too high.", "search": "Paths were searched with the potential PET-MAD (PET-MAD-S 1.6, learned from r²SCAN without spin), with D3(BJ) added. From 30 choices of reacting atoms it relaxed 194 poses with the bonds half made, tried to climb from 32 of them to saddles, and drove the bonds from 20 other starts, and found 30 paths, repeats included. The choices were of these sorts: at an NH₂ bonded to one Al, with that group's own hydrogen; at an NH₂ bonded to one Al, with the proton brought to an NH₂ bonded to one Al; at an NH bonded to three Al, with that group's own hydrogen; at an NH bonded to three Al, with the proton brought to an NH₂ bonded to one Al; at an NH₂ bonded to one Al, with the proton of a neighbour, an NH bonded to three Al; at an NH₂ bonded to one Al, with the proton of a neighbour, an NH₂ bonded to one Al; at an NH bonded to three Al, with the proton of a neighbour, an NH₂ bonded to one Al; at an NH bonded to three Al, with the proton of a neighbour, an NH bonded to three Al; and 4 more. A second learned potential made 165 further searches for saddles and relaxed 200 poses of the adsorbed gas. The path that is given began as the second potential's proposal. 10 of the lowest paths were then tried in DFT. The record gives one that runs downhill from the gas if there is one, and otherwise the lowest, preferring those without side reactions. Each saddle has a negative curvature in DFT, and was followed down on both sides. A lower path, or another reaction altogether, may exist. Any barrier between the gas and the path's start wasn't searched for in DFT.", "zero_point_terms": "They are harmonic, from the vibrations of 13 atoms at and around the reacting bonds, with all the others held. Each is for r²SCAN+rVV10's own states, and needn't suit a method whose value is between others. ", "warnings": "The optimiser's points go through the program's interface for dynamics, which can warn of a trajectory's energy whenever the search jumps to an unrelated structure. A real change of electronic state at a given structure shows against its single point, and is then listed as a doubt."}, "known_errors": ["This sort of step missed our check against measurements. Against 4 measured apparent activation energies, of silanes with silica's OH and of water with Al–CH₃, with zero-point terms added, r²SCAN+rVV10 was off by 0.27 eV on average (31% of their mean size), and too low in 2. On the same structures the error was 0.26 eV (30%) in HSE06-D3(BJ), 0.28 eV (33%) in rev-vdW-DF2, 0.48 eV (56%) in RPBE. Of 5 differences over 0.3 eV between those cases, r²SCAN+rVV10 had the right sign in 3, and was off by 0.45 eV (55%) on average. One reference was measured in supercritical CO₂, and one is our slope through two measured rates. No barrier of a metal precursor, or on a nitride, was checked. As a rough test of energies, one molecule's ligand exchanges in r²SCAN+rVV10 released this share of a whole cycle's measured heat, which includes the film's condensation: 72% for Al₂O₃.", "In 97 random steps of this kind, searched with one potential, a second search with twice the tries found a path more than 0.1 eV lower, or one with no barrier, in 16, where barriers averaged 0.9 eV. Three slower ones hadn't ended, and neither search can find a mechanism that wasn't among its routes.", "On our structures, mostly of non-metals, VASP's single points repeated 133 of r²SCAN+rVV10's barriers to 0.008 eV on average (1% of their mean size), and 159 reaction energies to 0.012 eV (1%). A finer k-mesh moved such values by under 0.01 eV on average (under 1%), and by 0.17 eV at most.", "Energies are electronic ones, extrapolated to no smearing, with no zero-point, thermal or entropy terms and no spin–orbit coupling. They hold for this slab and coverage, and the slab's size wasn't varied for this case."], "doubts": ["Some of these results are doubtful; see the notes after them."], "reacting_bonds": {"site_and_mechanism": "at an NH₂ bonded to one Al, with the proton brought to an NH₂ bonded to one Al", "bonds_to_form": ["Hf145–N103"], "bonds_to_break": ["N103–H105", "Hf145–Cl146"], "pairs_that_the_search_drew_together": ["H105–Cl146", "H105–N109"]}, "outcome": "Two saddles were found on the path. The path's largest rise is from the adsorbed complex to the products apart.", "values": [{"quantity": "barrier", "definition": "The energy of saddle 2 less that of the adsorbed complex. It's the path's largest rise from a minimum to a later saddle. The path itself starts 0.06 eV above the latter, and no barrier between those two was calculated.", "eV": {"r²SCAN+rVV10": 0.85, "HSE06-D3(BJ)": 0.78, "rev-vdW-DF2": 0.75, "RPBE": 0.79, "ωB97M-V": 0.95}, "agreement": "The slab's 4 methods with dispersion span 0.20 eV, or 24% of r²SCAN+rVV10's value.", "zero_point_term_to_add_eV": {"r²SCAN+rVV10": -0.04}}, {"quantity": "saddle's energy from the gas", "definition": "The energy of saddle 2 less that of the reactants apart. It's negative where the saddle lies below the gas's level.", "eV": {"r²SCAN+rVV10": -1.39, "HSE06-D3(BJ)": -1.69, "rev-vdW-DF2": -1.12, "RPBE": 0.34, "ωB97M-V": -1.45}, "agreement": "The slab's 4 methods with dispersion agree on the sign, and span 0.57 eV, or 41% of r²SCAN+rVV10's value. RPBE, without dispersion, has the opposite sign to r²SCAN+rVV10.", "zero_point_term_to_add_eV": {"r²SCAN+rVV10": 0.02}}, {"quantity": "reverse barrier", "definition": "The energy of saddle 1 less that of intermediate 2. It's the largest such rise on the way back from the path's end.", "eV": {"r²SCAN+rVV10": 0.53, "HSE06-D3(BJ)": 0.58, "rev-vdW-DF2": 0.53, "RPBE": 0.54, "ωB97M-V": 0.61}, "agreement": "The slab's 4 methods with dispersion span 0.08 eV, or 15% of r²SCAN+rVV10's value.", "zero_point_term_to_add_eV": {"r²SCAN+rVV10": -0.08}}, {"quantity": "largest rise", "definition": "Each method's own largest rise from one state to a later one, between the reactants and the products, among the states that it calculated. In r²SCAN+rVV10 it's from the adsorbed complex to the products apart.", "eV": {"r²SCAN+rVV10": 1.79, "HSE06-D3(BJ)": 1.74, "rev-vdW-DF2": 1.59, "RPBE": 1.0, "ωB97M-V": 1.79}, "agreement": "The slab's 4 methods with dispersion span 0.20 eV, or 11% of r²SCAN+rVV10's value.", "zero_point_term_to_add_eV": {"r²SCAN+rVV10": -0.2}}, {"quantity": "adsorption energy", "definition": "The energy of the adsorbed complex less that of the reactants apart. It's negative where the gas binds, before it reacts. Only places near the reacting sites were searched.", "eV": {"r²SCAN+rVV10": -2.24, "HSE06-D3(BJ)": -2.46, "rev-vdW-DF2": -1.87, "RPBE": -0.46, "ωB97M-V": -2.4}, "agreement": "The slab's 4 methods with dispersion agree on the sign, and span 0.59 eV, or 26% of r²SCAN+rVV10's value. RPBE, without dispersion, has the same sign as r²SCAN+rVV10.", "zero_point_term_to_add_eV": {"r²SCAN+rVV10": 0.06}}, {"quantity": "reaction energy", "definition": "The energy of the products apart less that of the reactants apart. It's negative where the step releases energy. The surface after was relaxed from this path's end, and may not be in its lowest form.", "eV": {"r²SCAN+rVV10": -0.45, "HSE06-D3(BJ)": -0.72, "rev-vdW-DF2": -0.29, "RPBE": 0.54, "ωB97M-V": -0.61}, "agreement": "The slab's 4 methods with dispersion agree on the sign, and span 0.43 eV, or 96% of r²SCAN+rVV10's value. RPBE, without dispersion, has the opposite sign to r²SCAN+rVV10.", "zero_point_term_to_add_eV": {"r²SCAN+rVV10": -0.14}}, {"quantity": "reaction energy to the lowest product found", "definition": "The same equation's energy, to the lowest product of a separate search over sites and conformers, which a learned potential proposed and DFT relaxed. No path to that product was calculated. This case's series take this value. Its route or site, before it relaxed: at an NH₂ bonded to one Al, with the proton brought to an NH₂ bonded to one Al. In it N97 is bonded to H98, H99, Al85 and Hf145; N103 is bonded to H104, Al87 and Hf145; Hf145 is bonded to N103, N97, Cl146, Cl149 and Cl148.", "eV": {"r²SCAN+rVV10": -0.55, "HSE06-D3(BJ)": -0.83, "rev-vdW-DF2": -0.39, "RPBE": 0.5, "ωB97M-V": -0.68}, "agreement": "The slab's 4 methods with dispersion agree on the sign, and span 0.44 eV, or 80% of r²SCAN+rVV10's value. RPBE, without dispersion, has the opposite sign to r²SCAN+rVV10."}, {"quantity": "reaction energy before anything leaves", "definition": "The energy of the path's end less that of the reactants apart. At the path's end the acid is a salt, with its proton on N109, 2.0 Å from the halide.", "eV": {"r²SCAN+rVV10": -1.72, "HSE06-D3(BJ)": -2.03, "rev-vdW-DF2": -1.43, "RPBE": 0.12, "ωB97M-V": -1.75}, "agreement": "The slab's 4 methods with dispersion agree on the sign, and span 0.60 eV, or 35% of r²SCAN+rVV10's value. RPBE, without dispersion, has the opposite sign to r²SCAN+rVV10.", "zero_point_term_to_add_eV": {"r²SCAN+rVV10": 0.04}}, {"quantity": "desorption energy of what leaves", "definition": "The energy of the products apart less that of the path's end. It includes the surface's relaxation afterwards, and no barrier to it was searched for. At the path's end the acid is a salt, with its proton on N109, 2.0 Å from the halide.", "eV": {"HSE06-D3(BJ)": 1.31, "rev-vdW-DF2": 1.14, "RPBE": 0.43, "ωB97M-V": 1.14}, "zero_point_term_to_add_eV": {"r²SCAN+rVV10": -0.18}}], "rate_constants": {"about": "log₁₀ of rates in s⁻¹ over one saddle at one site, by harmonic transition-state theory. Each takes its method's energies, and r²SCAN+rVV10's quantum vibrations of the atoms that the zero-point terms cover, with those under 50 cm⁻¹ raised to that. The spread is that of the methods with dispersion. It isn't the whole error, since tunnelling, other paths, anharmonic motion and the other atoms' entropy are left out. None is given where a barrier is too low for the theory, or from a molecule that the method binds by under 3kT. They haven't been checked against measurements, and aren't rates of growth or etching.", "tables": [{"of": "From the adsorbed complex over saddle 2. The molecule can desorb instead, so this doesn't rank gases by how readily they react. The products lie above this saddle, so the whole step can be far slower.", "rates": [{"celsius": 100, "log10_per_second": {"r²SCAN+rVV10": 1.5, "HSE06-D3(BJ)": 2.4, "rev-vdW-DF2": 2.7, "RPBE": 2.2, "ωB97M-V": 0.0}, "spread_in_decades": 2.7}, {"celsius": 200, "log10_per_second": {"r²SCAN+rVV10": 3.8, "HSE06-D3(BJ)": 4.5, "rev-vdW-DF2": 4.7, "RPBE": 4.3, "ωB97M-V": 2.6}, "spread_in_decades": 2.1}, {"celsius": 300, "log10_per_second": {"r²SCAN+rVV10": 5.2, "HSE06-D3(BJ)": 5.9, "rev-vdW-DF2": 6.1, "RPBE": 5.7, "ωB97M-V": 4.3}, "spread_in_decades": 1.8}, {"celsius": 400, "log10_per_second": {"r²SCAN+rVV10": 6.3, "HSE06-D3(BJ)": 6.8, "rev-vdW-DF2": 7.0, "RPBE": 6.7, "ωB97M-V": 5.5}, "spread_in_decades": 1.5}]}, {"of": "Backwards from intermediate 2 over saddle 1. The molecule can desorb instead, so this doesn't rank gases by how readily they react. ", "rates": [{"celsius": 100, "log10_per_second": {"r²SCAN+rVV10": 6.5, "HSE06-D3(BJ)": 5.7, "rev-vdW-DF2": 6.5, "RPBE": 6.4, "ωB97M-V": 5.4}, "spread_in_decades": 1.1}, {"celsius": 200, "log10_per_second": {"r²SCAN+rVV10": 7.8, "HSE06-D3(BJ)": 7.2, "rev-vdW-DF2": 7.8, "RPBE": 7.7, "ωB97M-V": 6.9}, "spread_in_decades": 0.9}, {"celsius": 300, "log10_per_second": {"r²SCAN+rVV10": 8.6, "HSE06-D3(BJ)": 8.2, "rev-vdW-DF2": 8.7, "RPBE": 8.6, "ωB97M-V": 7.9}, "spread_in_decades": 0.8}, {"celsius": 400, "log10_per_second": {"r²SCAN+rVV10": 9.2, "HSE06-D3(BJ)": 8.8, "rev-vdW-DF2": 9.3, "RPBE": 9.2, "ωB97M-V": 8.6}, "spread_in_decades": 0.7}]}]}, "notes": ["Where two minima follow each other on the path, the saddle between them wasn't located. They can differ in conformation or in bonding."], "states": {"about": "All of these are r²SCAN+rVV10's, unless a key names another method. An atom's number is its place in the cell, and a bonded neighbour is any atom within about 1.3 times the sum of the covalent radii, which at a saddle can be a mere contact. Energies count from the surface before the step, with any arriving gas far away. An imaginary wavenumber is from DFT's curvature along a direction that the optimiser's model gave, so its size is a lower limit. Stiff vibrations are the harmonic ones above 1300 cm⁻¹, of the atoms around the reacting bonds alone. A slab's gap and edges are those of the whole thin slab at its k-points, surface states and underside included, so they aren't the material's own. Where a molecule has no bound empty level, its LUMO is a state of its box. The dipole is the whole cell's, and is positive where its positive end is on top.", "in_order": [{"state": "the surface before the step", "is": "a minimum", "lengths_Å": {"N103–H105": 1.01, "H105–N109": 3.62}, "stiff_vibrations_per_cm": [1570, 1587, 3472, 3483, 3580, 3585], "bonded_neighbours_Å": {"N103": "H105 1.01, H104 1.01, Al87 1.83", "H105": "N103 1.01", "N109": "H111 1.01, H110 1.01, Al89 1.83"}, "bader_charges_e": {"N103": -1.55, "H105": 0.35, "N109": -1.55}, "gap_eV": {"r²SCAN+rVV10": 4.15, "HSE06-D3(BJ)": 4.92}, "band_edges_from_the_vacuum_eV": {"r²SCAN+rVV10": {"highest_filled": -5.27, "lowest_empty": -1.12}, "HSE06-D3(BJ)": {"highest_filled": -5.92, "lowest_empty": -1.0}}, "dipole_e_Å": 0.0}, {"state": "the arriving gas", "is": "a molecule of HfCl₄", "lengths_Å": {"Hf145–Cl146": 2.3}, "bonded_neighbours_Å": {"Hf145": "Cl149 2.30, Cl146 2.30, Cl148 2.30, Cl147 2.30", "Cl146": "Hf145 2.30"}, "bader_charges_e": {"Hf145": 2.39, "Cl146": -0.6}, "homo_lumo_gap_eV": {"r²SCAN+rVV10": 5.88, "HSE06-D3(BJ)": 6.82}}, {"state": "the adsorbed complex", "is": "a minimum off the path, the lowest that was found with the gas whole, which may lie at another site", "energy_eV": -2.24, "lengths_Å": {"Hf145–Cl146": 2.36, "Hf145–N97": 2.33, "Hf145–N103": 2.34}, "stiff_vibrations_per_cm": [1549, 1600, 3399, 3415, 3484, 3592], "bonded_neighbours_Å": {"N97": "H98 1.02, H99 1.02, Al85 1.88, Hf145 2.33", "N103": "H104 1.02, H105 1.02, Al87 1.88, Hf145 2.34", "Hf145": "N97 2.33, N103 2.34, Cl146 2.36, Cl149 2.36, Cl147 2.42, Cl148 2.44", "Cl146": "Hf145 2.36"}, "bader_charges_e": {"N97": -1.52, "N103": -1.51, "Hf145": 2.51, "Cl146": -0.65, "sum over the atoms from the gas": -0.17}, "gap_eV": {"r²SCAN+rVV10": 3.72, "HSE06-D3(BJ)": 4.47}, "dipole_e_Å": -1.14, "other_bonds_since_the_reactants": "N97–Hf145 formed"}, {"state": "the path's start", "is": "a minimum", "energy_eV": -2.18, "lengths_Å": {"Hf145–N103": 2.3, "N103–H105": 1.03, "Hf145–Cl146": 2.41, "H105–Cl146": 2.96, "H105–N109": 2.3}, "other_bonds_since_the_reactants": "N97–Hf145 formed"}, {"state": "saddle 1", "is": "a saddle", "energy_eV": -1.64, "lengths_Å": {"Hf145–N103": 2.17, "N103–H105": 1.43, "Hf145–Cl146": 2.42, "H105–Cl146": 3.71, "H105–N109": 1.22}, "angles_deg": {"H105–N103–Hf145": 121, "Cl146–Hf145–N103": 86}, "imaginary_wavenumber_per_cm": 698, "stiff_vibrations_per_cm": [1465, 1618, 1671, 3451, 3467, 3532], "bonded_neighbours_Å": {"N103": "H104 1.02, Al87 1.83, Hf145 2.17", "H105": "N109 1.22", "N109": "H110 1.02, H111 1.02, H105 1.22, Al89 1.92", "Hf145": "N103 2.17, N97 2.41, Cl149 2.36, Cl147 2.41, Cl146 2.42, Cl148 2.50", "Cl146": "Hf145 2.42"}, "bader_charges_e": {"N103": -1.69, "H105": 0.5, "N109": -1.41, "Hf145": 2.52, "Cl146": -0.69}, "gap_eV": {"r²SCAN+rVV10": 3.66, "HSE06-D3(BJ)": 4.41}, "dipole_e_Å": -1.37, "other_bonds_since_the_reactants": "N97–Hf145 formed"}, {"state": "intermediate 1", "is": "a minimum", "energy_eV": -1.72, "lengths_Å": {"Hf145–N103": 2.11, "N103–H105": 1.97, "Hf145–Cl146": 2.46, "H105–Cl146": 4.12, "H105–N109": 1.04}, "other_bonds_since_the_reactants": "N97–Hf145 formed"}, {"state": "intermediate 2", "is": "a minimum", "energy_eV": -2.17, "lengths_Å": {"Hf145–N103": 2.07, "N103–H105": 3.34, "Hf145–Cl146": 2.54, "H105–Cl146": 4.82, "H105–N109": 1.02}, "stiff_vibrations_per_cm": [1346, 1589, 2799, 3454, 3498, 3567], "bonded_neighbours_Å": {"N103": "H104 1.02, Al87 1.79, Hf145 2.07", "H105": "N109 1.02", "N109": "H110 1.01, H105 1.02, Al89 1.84", "Hf145": "N103 2.07, N97 2.37, Cl149 2.36, Cl147 2.46, Cl148 2.48, Cl146 2.54", "Cl146": "Hf145 2.54"}, "bader_charges_e": {"N103": -1.76, "H105": 0.38, "N109": -1.52, "Hf145": 2.52, "Cl146": -0.73}, "gap_eV": {"r²SCAN+rVV10": 3.62, "HSE06-D3(BJ)": 4.31}, "dipole_e_Å": -1.47, "other_bonds_since_the_reactants": "N97–Hf145 and N100–H111 formed, and N109–H111 parted"}, {"state": "saddle 2", "is": "a saddle", "energy_eV": -1.39, "lengths_Å": {"Hf145–N103": 1.99, "N103–H105": 3.12, "Hf145–Cl146": 3.22, "H105–Cl146": 2.15, "H105–N109": 1.04}, "angles_deg": {"H105–N103–Hf145": 105, "Cl146–Hf145–N103": 68}, "imaginary_wavenumber_per_cm": 67, "stiff_vibrations_per_cm": [1398, 1632, 1663, 2399, 3013, 3430, 3501], "bonded_neighbours_Å": {"N103": "H104 1.02, Al87 1.82, Hf145 1.99", "H105": "N109 1.04", "N109": "H110 1.02, H105 1.04, H111 1.08, Al89 1.93", "Hf145": "N103 1.99, N97 2.37, Cl149 2.35, Cl147 2.43, Cl148 2.47", "Cl146": "none"}, "bader_charges_e": {"N103": -1.71, "H105": 0.47, "N109": -1.44, "Hf145": 2.47, "Cl146": -0.77}, "gap_eV": {"r²SCAN+rVV10": 3.35, "HSE06-D3(BJ)": 4.09}, "dipole_e_Å": -1.3, "other_bonds_since_the_reactants": "N97–Hf145 formed"}, {"state": "the path's end", "is": "a minimum", "energy_eV": -1.72, "lengths_Å": {"Hf145–N103": 1.97, "N103–H105": 3.01, "Hf145–Cl146": 4.32, "H105–Cl146": 1.98, "H105–N109": 1.05}, "stiff_vibrations_per_cm": [1377, 1571, 1664, 2819, 2877, 3185, 3499], "bonded_neighbours_Å": {"N103": "H104 1.04, Al87 1.82, Hf145 1.97", "H105": "N109 1.05", "N109": "H110 1.02, H111 1.05, H105 1.05, Al89 1.92", "Hf145": "N103 1.97, N97 2.28, Cl149 2.34, Cl147 2.42, Cl148 2.45", "Cl146": "none"}, "bader_charges_e": {"N103": -1.74, "H105": 0.48, "N109": -1.44, "Hf145": 2.45, "Cl146": -0.75}, "gap_eV": {"r²SCAN+rVV10": 3.32, "HSE06-D3(BJ)": 4.05}, "dipole_e_Å": -1.3, "other_bonds_since_the_reactants": "N97–Hf145 formed"}, {"state": "the surface after the step", "is": "a minimum", "lengths_Å": {"Hf145–N103": 1.96}, "stiff_vibrations_per_cm": [1579, 3372, 3467, 3566], "bonded_neighbours_Å": {"N103": "H104 1.02, Al87 1.82, Hf145 1.96", "N109": "H110 1.01, H111 1.02, Al89 1.82", "Hf145": "N103 1.96, N97 2.32, Cl149 2.36, Cl147 2.39, Cl148 2.44"}, "bader_charges_e": {"N103": -1.73, "N109": -1.57, "Hf145": 2.45}, "gap_eV": {"r²SCAN+rVV10": 3.87, "HSE06-D3(BJ)": 4.64}, "band_edges_from_the_vacuum_eV": {"r²SCAN+rVV10": {"highest_filled": -6.73, "lowest_empty": -2.86}, "HSE06-D3(BJ)": {"highest_filled": -7.41, "lowest_empty": -2.77}}, "dipole_e_Å": -0.92, "other_bonds_since_the_reactants": "N97–Hf145 formed"}, {"state": "the leaving gas", "is": "a molecule of HCl", "lengths_Å": {"H105–Cl146": 1.28}, "stiff_vibrations_per_cm": [2969], "bonded_neighbours_Å": {"H105": "Cl146 1.28", "Cl146": "H105 1.28"}, "bader_charges_e": {"H105": 0.29, "Cl146": -0.29}, "homo_lumo_gap_eV": {"r²SCAN+rVV10": 7.77, "HSE06-D3(BJ)": 8.29}}]}, "structures": {"about": "Positions in Å of the reacting groups and the atoms that hold them, with the vacuum along +z. The slab is periodic in its plane, so two bonded atoms may be printed a cell apart. The minima and saddles are r²SCAN+rVV10's.", "the path's start": "Al87 0.60 8.75 17.51; Al89 3.33 10.24 17.56; N97 -2.04 7.05 19.37; N103 0.83 8.37 19.34; H104 1.61 7.73 19.48; H105 1.24 9.23 19.72; N109 3.39 9.93 19.35; H110 3.67 9.13 19.89; H111 3.31 10.71 20.00; Hf145 -0.54 7.67 21.05; Cl146 -1.45 9.89 20.78; Cl147 -2.21 6.86 22.51; Cl148 0.37 5.46 20.48; Cl149 1.24 8.21 22.51", "saddle 1": "Al87 0.62 8.74 17.54; Al89 3.31 10.25 17.50; N97 -1.92 7.10 19.37; N103 1.02 8.39 19.29; H104 1.66 7.59 19.38; H105 2.13 9.28 19.47; N109 3.17 9.90 19.38; H110 3.88 9.36 19.88; H111 3.05 10.74 19.94; Hf145 -0.26 7.86 20.95; Cl146 -1.32 10.01 20.63; Cl147 -1.98 7.12 22.48; Cl148 0.45 5.50 20.53; Cl149 1.44 8.40 22.49", "saddle 2": "Al87 0.60 8.73 17.51; Al89 3.33 10.22 17.49; N97 -1.94 7.01 19.32; N103 0.89 8.09 19.18; H104 1.60 8.68 19.62; H105 2.88 10.37 19.92; N109 3.64 9.92 19.37; H110 3.73 8.99 19.76; H111 4.58 10.43 19.55; Hf145 -0.30 7.90 20.78; Cl146 0.86 10.88 20.47; Cl147 -2.20 9.36 21.15; Cl148 -0.16 5.46 21.10; Cl149 1.05 8.15 22.68", "the path's end": "Al87 0.59 8.78 17.54; Al89 3.34 10.20 17.46; N97 -1.98 6.86 19.37; N103 0.83 8.51 19.33; H104 1.12 9.41 19.75; H105 3.08 10.42 19.89; N109 3.68 9.78 19.31; H110 3.44 8.85 19.65; H111 4.68 10.03 19.51; Hf145 -0.35 7.74 20.71; Cl146 1.60 11.59 20.50; Cl147 -2.06 9.44 20.95; Cl148 0.35 5.40 20.63; Cl149 0.66 8.15 22.78"}, "notes_on_the_results": {"doubts": ["By intermediate 2, N109–H111 parted too. The equation doesn't show that, and the energies include it."]}, "run_times": ["search for the step's paths with the learned potential PET-MAD and D3(BJ) (149 atoms): 8,563 s on 16 vCPUs (AMD EPYC).", "first guesses at the step's saddles with the learned potential PET-MAD and D3(BJ) (149 atoms): 495 s on 16 vCPUs (AMD EPYC).", "searches for saddles and their ends with a learned potential, and not DFT, 3 runs (149 atoms): 43 to 546 s each on one shared H100.", "turning groups about their bonds, with no energies: 2 s on 4 vCPUs (AMD EPYC).", "relaxations with a learned potential, and not DFT, 2 runs (147 to 149 atoms): 59 to 87 s each on one shared H100.", "checks of the proposed structures with the learned potential PET-MAD and D3(BJ), 2 runs (149 atoms): 31 to 327 s each on 8 vCPUs (AMD EPYC, Intel Xeon).", "r²SCAN+rVV10 relaxation in our DFT code, with the learned potential PET-MAD choosing the steps, 10 runs (144 to 149 atoms): 38 to 154 s each on 16 vCPUs (AMD EPYC).", "r²SCAN+rVV10 single point in our DFT code, with a search for lower electronic states, 16 runs (144 to 149 atoms): 32 to 115 s each on 16 vCPUs (AMD EPYC).", "r²SCAN+rVV10 relaxation of a molecule in our DFT code, with the learned potential PET-MAD choosing the steps, 2 runs (2 to 5 atoms): 16 to 28 s each on 8 vCPUs (AMD EPYC).", "r²SCAN+rVV10 single point of a molecule in our DFT code, with a search for lower electronic states, 2 runs (2 to 5 atoms): 26 to 28 s each on 8 vCPUs (AMD EPYC).", "r²SCAN+rVV10 search for saddles and their ends in our DFT code, with the learned potential PET-MAD choosing the steps (149 atoms): 1,691 s on 16 vCPUs (AMD EPYC).", "search for the lowest product with the learned potential PET-MAD and D3(BJ) (149 atoms): 878 s on 16 vCPUs (AMD EPYC).", "rev-vdW-DF2 single point in our DFT code, with a search for lower electronic states, 3 runs (144 to 149 atoms): 37 to 50 s each on 16 vCPUs (AMD EPYC).", "RPBE single point in our DFT code, with a search for lower electronic states, 3 runs (144 to 149 atoms): 17 to 36 s each on 16 vCPUs (AMD EPYC).", "HSE06-D3(BJ) single point in our DFT code, with a search for lower electronic states, 3 runs (144 to 149 atoms): 12 to 16 s each on one H200.", "ωB97M-V single point in our DFT code, with a search for lower electronic states, 3 runs (144 to 149 atoms): 19 to 26 s each on one H200.", "rev-vdW-DF2 single point of a molecule in our DFT code, with a search for lower electronic states, 2 runs (2 to 5 atoms): 10 to 20 s each on 8 vCPUs (AMD EPYC).", "RPBE single point of a molecule in our DFT code, with a search for lower electronic states, 2 runs (2 to 5 atoms): 10 to 12 s each on 8 vCPUs (AMD EPYC).", "HSE06-D3(BJ) single point of a molecule in our DFT code, with a search for lower electronic states, 2 runs (2 to 5 atoms): 21 to 24 s each on 8 vCPUs (AMD EPYC).", "ωB97M-V single point of a molecule in our DFT code, with a search for lower electronic states, 2 runs (2 to 5 atoms): 26 to 48 s each on 8 vCPUs (AMD EPYC).", "rev-vdW-DF2 single points on 5 structures in our DFT code, with a search for lower electronic states (149 atoms): 161 s on 16 vCPUs (AMD EPYC).", "RPBE single points on 5 structures in our DFT code, with a search for lower electronic states (149 atoms): 172 s on 16 vCPUs (AMD EPYC).", "HSE06-D3(BJ) single points on 5 structures in our DFT code, with a search for lower electronic states (149 atoms): 56 s on one H200.", "ωB97M-V single points on 5 structures in our DFT code, with a search for lower electronic states (149 atoms): 95 s on one H200.", "r²SCAN+rVV10 force constants by finite differences in our DFT code, 7 runs (144 to 149 atoms): 197 to 700 s each on 16 vCPUs (AMD EPYC).", "r²SCAN+rVV10 force constants by finite differences in our DFT code, 2 runs (2 to 5 atoms): 45 to 83 s each on 8 vCPUs (AMD EPYC)."]}